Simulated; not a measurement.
{"formula": "SnNb2O6", "space_group": "C2/c", "property": "lattice thermal conductivity", "of": {"temperature_K": 300}, "method": {"name": "the phonons' Boltzmann equation with three-phonon, four-phonon and isotope scattering, and wave-like tunnelling between branches, on forces from r²SCAN", "program": "The DFT code, phono3py 4.13 and FourPhonon 1.3, with our own scripts for the force constants", "known_error": "In our test of r²SCAN near 300 K on 7 crystals with such strongly damped phonons, it was typically a factor of 1.4 from the measured value, and mostly too low."}, "notes": ["The conductivity is a mean over directions, for the perfect lattice as it is at 0 K, whether or not that survives to this temperature.", "The force constants were fitted to the forces in 78 randomly displaced supercells, with Born charges found by perturbation theory with r²SCAN.", "The strongest bonds set the cubic forces' share, which says little of a loosely held atom.", "The carriers' medians are weighted by the heat that each mode carries, and that of the free path needn't be the product of the other two. These medians follow whichever modes still carry the heat, so more scattering can raise them.", "Branches are counted from the lowest at each wavevector.", "The phonons' mesh has 378 wavevectors, and a listed mode's share of the heat is that of all its equivalent wavevectors together. The modes nearest Γ also stand for the longer waves that the mesh misses, so their shares, and those of the lowest frequencies, depend on the mesh. The four-phonon rates are sampled at random, so the lifetime and share of a mode that is scattered mostly that way can be far off.", "Tunnelling between branches is in the conductivity, and is left out of the shares of the heat and of the medians. Tunnelling isn't calculated again for any figure in grains, with one isotope or without four-phonon scattering.", "The grains' walls are taken to scatter every phonon.", "Wavevectors q are in the reciprocal axes of the conventional cell.", "The values leave out spin–orbit coupling.", "The remaining notes are on the crystal's structure and ground state.", "The gap in r²SCAN is typically 20 to 30% too narrow, by our tests."], "caution": "Some of these results are doubtful; see the notes after them.", "values": {"conductivity_W_per_m_K": 2.4, "conductivity_by_axis_W_per_m_K": {"a": 2.2, "b": 2.1, "c": 2.8}, "principal_conductivities_W_per_m_K": [1.8, 2.1, 3.1], "isotopically_pure_conductivity_W_per_m_K": 2.4, "conductivity_in_100_nm_grains_W_per_m_K": 2.0, "lattice_thermal_diffusivity_mm2_per_s": 0.95, "isochoric_heat_capacity_MJ_per_m3_K": 2.48, "heat_carriers": {"median_free_path_nm": 8.9, "median_speed_km_per_s": 2.7, "median_lifetime_ps": 3.9, "percent_of_heat_capacity_that_carries_half_the_heat": 0.81}, "frequency_below_which_heat_is_carried_cm-1": {"50%": 57, "90%": 343}, "percent_of_heat_by_frequency_cm-1": {"0 to 100": 61, "100 to 200": 18, "200 to 300": 9, "300 to 400": 5, "400 to 500": 2, "500 to 600": 1, "over 600": 4}, "percent_of_heat_by_branch": {"1": 22, "2": 20, "3": 13, "4": 3, "5": 4, "6": 3, "7 to 54": 36}, "modes_that_carry_the_most_heat": [{"branch": 3, "at": "q = (1/3, 0, 0)", "equivalent_wavevectors": 2, "frequency_cm-1": 38, "speed_km_per_s": 5.8, "lifetime_ps": 20, "percent_of_heat": 5.2}, {"branch": 1, "at": "q = (1/3, 1/9, 0)", "equivalent_wavevectors": 4, "frequency_cm-1": 29, "speed_km_per_s": 3.0, "lifetime_ps": 28, "percent_of_heat": 4.0}, {"branch": 2, "at": "q = (1/3, 0, 0)", "equivalent_wavevectors": 2, "frequency_cm-1": 20, "speed_km_per_s": 3.0, "lifetime_ps": 50, "percent_of_heat": 3.6}, {"branch": 2, "at": "q = (0, 0, 1/7)", "equivalent_wavevectors": 2, "frequency_cm-1": 31, "speed_km_per_s": 3.5, "lifetime_ps": 17, "percent_of_heat": 2.5}, {"branch": 1, "at": "q = (1/3, 0, 0)", "equivalent_wavevectors": 2, "frequency_cm-1": 18, "speed_km_per_s": 2.8, "lifetime_ps": 39, "percent_of_heat": 2.4}, {"branch": 2, "at": "q = (0, 1/9, 0)", "equivalent_wavevectors": 2, "frequency_cm-1": 29, "speed_km_per_s": 3.4, "lifetime_ps": 16, "percent_of_heat": 1.9}, {"branch": 1, "at": "q = (0, 0, 1/7)", "equivalent_wavevectors": 2, "frequency_cm-1": 26, "speed_km_per_s": 3.1, "lifetime_ps": 17, "percent_of_heat": 1.9}, {"branch": 1, "at": "q = (0, 1/9, 1/7)", "equivalent_wavevectors": 4, "frequency_cm-1": 31, "speed_km_per_s": 2.9, "lifetime_ps": 13, "percent_of_heat": 1.9}], "heat_capacity_weighted_anharmonic_linewidth_percent_of_frequency": 4.1, "cubic_forces_at_classical_thermal_displacements_percent_of_harmonic": 14, "four_phonon_percent_of_heat_carrying_phonons_scattering": 17, "tunnelling_percent_of_conductivity": 25}, "structure": {"cell": {"a": 17.168, "b": 4.892, "c": 5.586, "beta": 91.4}, "sites": [["Sn", "4e", 0, 0.2273, 0.25], ["Nb", "8f", 0.1699, 0.2407, 0.6749], ["O", "8f", 0.0729, 0.0804, 0.5931], ["O", "8f", 0.1435, 0.4605, 0.9267], ["O", "8f", 0.2192, 0.0607, 0.3508]], "relaxed_in": "r²SCAN", "starting_structure": "a measured one from the Crystallography Open Database"}, "ground_state": {"method": "r²SCAN", "program": "dft", "energy_above_hull_meV_per_atom": 0, "magnetic_order": "none"}, "notes_on_the_results": {"notes": ["The direction of the lowest principal value lies 30° from a.", "The conductivity would be 24% higher without four-phonon scattering, and 1% lower in the relaxation-time approximation.", "Our own correction for the longest sound waves, which phono3py's mesh samples poorly, gives 11% of the conductivity.", "At 300 K its phonons are strongly damped. Heat then also shifts their frequencies, which is left out, and can change the value by a third or more.", "A separate calculation of its harmonic spectrum, by frozen waves, found no imaginary mode at its own wavevectors."]}, "run_times": {"this_property": ["Drawing of randomly displaced supercells: 2 s on 4 vCPUs (AMD EPYC).", "r²SCAN single point, 82 runs: from 8 s (54 atoms, 12 k-points) to 46 s (90 atoms, 18 k-points) on 16 vCPUs (AMD EPYC), summing to 25 min.", "r²SCAN DFPT permittivity and Born charges with their ground state (18 atoms, 72 k-points, 72-point k-mesh for the density and further k-points of its own for the field's response): 16 s on 16 vCPUs (AMD EPYC).", "phono3py and FourPhonon, phonon Boltzmann transport with three-phonon scattering and randomly sampled four-phonon processes, after a fit of force constants to given forces (18 atoms, 378 three-phonon q-points): 5.6 min on 16 vCPUs (AMD EPYC).", "Together these used 8.2 vCPU-hours."]}}